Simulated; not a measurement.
{"formula": "TlGeBrF6", "space_group": "P1", "property": "Bader charges", "method": {"name": "r²SCAN, with Bader's analysis of the density", "program": "our DFT code", "known_error": "In our tests on over 100 crystals, our DFT code's and VASP's mean charges of an element differed by 0.01 e in the median, and by about 0.3 e at most, in perchlorates, where our DFT code's match a calculation with all the electrons."}, "notes": ["A Bader charge is not an oxidation state: in a salt it's usually smaller, and in an alloy it also counts how the atoms share the space.", "Our own script averages the atoms' charges, and gives any maximum of the density on a bond between two like atoms of a non-metal or metalloid to those atoms.", "The values leave out spin–orbit coupling.", "The remaining notes are on the crystal's structure and ground state.", "The gap of a halide in r²SCAN is typically 25 to 35% too narrow, by our tests."], "structure": {"cell": {"a": 4.719, "b": 5.336, "c": 5.629, "alpha": 96.61, "beta": 90.49, "gamma": 100.69}, "sites": [["Tl", "1a", 0, 0, 0], ["Ge", "1a", 0.9475, 0.4363, 0.6463], ["Br", "1a", 0.4732, 0.9188, 0.2042], ["F", "1a", 0.0776, 0.3085, 0.369], ["F", "1a", 0.1602, 0.756, 0.6531], ["F", "1a", 0.2347, 0.3317, 0.8128], ["F", "1a", 0.658, 0.5201, 0.5049], ["F", "1a", 0.7468, 0.116, 0.701], ["F", "1a", 0.8359, 0.5542, 0.9456]], "relaxed_in": "r²SCAN", "starting_structure": "a calculated one from the Alexandria database"}, "values": {"mean_charges_e": {"Tl": 1.63, "Ge": 2.78, "Br": -0.12, "F": -0.72}, "mean_basin_volumes_Å3": {"Tl": 17.4, "Ge": 5.5, "Br": 30.6, "F": 14.1}}, "ground_state": {"method": "r²SCAN", "program": "our DFT code", "energy_above_hull_meV_per_atom": 49, "magnetic_order": "none"}, "run_times": {"this_property": ["Our DFT code, r²SCAN single point with Bader charges (9 atoms, 280 k-points): 20 s on 16 vCPUs (Intel Xeon)."]}}